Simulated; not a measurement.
{"series": "A free film of a compound in the phase wurtzite (P6₃mc) with (0001) faces, 2 layers of cations thick, at its crystal's own lattice, bare", "what_changes": "the compound", "about": "These values are gathered from the members' own records, and the series may have further members that aren't given here. A pair of members is compared in the methods that have both. The methods disagree on it if two put it in opposite orders, each by more than any stated margin, and it's otherwise too close to tell if one is within that margin. Signs are counted likewise. A percentage is null where the mean size is within the margin. Agreement between methods doesn't show that they're right.", "quantities": [{"quantity": "the film's energy over the compound's usual crystal, in meV per cation", "methods_and_checks": ["Single points, in VASP unless another code is named, on r²SCAN+rVV10 structures that the learned potential PET-MAD searched, at 0 K with static nuclei. One-shot HSE06 is HSE06's energy and levels on r²SCAN+rVV10's orbitals, without self-consistency. r²SCAN+rVV10's bare surface energies, as means over Wulff shapes, against 17 measured on oxides, nearly all by calorimetry on powders: 28% off on average (our mark is 25%), and 7 are too large in size; the changes between them are 79% off (mark 50%), and 37 of 49 go the right way. This missed our marks. The measurements disagree too: monoclinic ZrO2 has 3.45 J/m² by its heat of solution (Radha et al., 2009), and 1.93 by that of adsorbing water (Drazin and Castro, 2015). r²SCAN+rVV10's shifts of the outer atoms, against 18 from diffraction on TiO2, Al2O3, MgO and ZnO: 64% off on average (our mark is 40%), and 12 are too large in size; 16 of 18 have the right sign. This missed our marks. A search with twice the effort, from another seed, found a lower form, by over 0.02 J/m², in 0 of 40 bare films that keep their phase. The largest gain was 0.00 J/m², or 0% of their mean surface energy. The records give the forms so found, but a film with no such start may have missed as much."], "members": [{"member": "AlN", "note": "It has left its phase, as it was cut.", "r²SCAN+rVV10": 834.3, "r²SCAN": 741.4, "PBEsol": 736.9, "LDA": 769.9, "one-shot HSE06": 694.2, "HSE06": 693.0}, {"member": "GaN", "note": "It has left its phase, as it was cut.", "r²SCAN+rVV10": 864.3, "r²SCAN": 752.6, "PBEsol": 700.7, "LDA": 755.5, "one-shot HSE06": 668.5, "HSE06": 667.6}, {"member": "ZnO", "note": "It has left its phase, as it was cut.", "r²SCAN+rVV10": 537.4, "r²SCAN": 447.6, "PBEsol": 392.0, "LDA": 432.0, "one-shot HSE06": 374.4, "HSE06": 374.8}], "agreement": {"margin": 3.0, "all methods": {"on_each_member's_sign": {"agree": 3, "disagree": 0}, "on_each_pair's_order": {"agree": 2, "disagree": 1}}, "r²SCAN against r²SCAN+rVV10": {"on_each_member's_sign": {"agree": 3, "disagree": 0}, "on_each_pair's_order": {"agree": 3, "disagree": 0}, "mean_difference": -98.1, "mean_absolute_difference_as_percent_of_the_mean_size": 13.2, "mean_absolute_difference_in_changes_between_members_as_percent_of_their_mean_size": 6.7}, "PBEsol against r²SCAN+rVV10": {"on_each_member's_sign": {"agree": 3, "disagree": 0}, "on_each_pair's_order": {"agree": 2, "disagree": 1}, "mean_difference": -135.0, "mean_absolute_difference_as_percent_of_the_mean_size": 18.2, "mean_absolute_difference_in_changes_between_members_as_percent_of_their_mean_size": 20.3}, "LDA against r²SCAN+rVV10": {"on_each_member's_sign": {"agree": 3, "disagree": 0}, "on_each_pair's_order": {"agree": 2, "disagree": 1}, "mean_difference": -92.9, "mean_absolute_difference_as_percent_of_the_mean_size": 12.5, "mean_absolute_difference_in_changes_between_members_as_percent_of_their_mean_size": 13.6}, "one-shot HSE06 against r²SCAN+rVV10": {"on_each_member's_sign": {"agree": 3, "disagree": 0}, "on_each_pair's_order": {"agree": 2, "disagree": 1}, "mean_difference": -166.0, "mean_absolute_difference_as_percent_of_the_mean_size": 22.3, "mean_absolute_difference_in_changes_between_members_as_percent_of_their_mean_size": 17.0}, "HSE06 against r²SCAN+rVV10": {"on_each_member's_sign": {"agree": 3, "disagree": 0}, "on_each_pair's_order": {"agree": 2, "disagree": 1}, "mean_difference": -167.0, "mean_absolute_difference_as_percent_of_the_mean_size": 22.4, "mean_absolute_difference_in_changes_between_members_as_percent_of_their_mean_size": 16.9}}}, {"quantity": "the film's gap, in eV", "methods_and_checks": ["Single points, in VASP unless another code is named, on r²SCAN+rVV10 structures that the learned potential PET-MAD searched, at 0 K with static nuclei. One-shot HSE06 is HSE06's energy and levels on r²SCAN+rVV10's orbitals, without self-consistency. The crystals' ionisation energies in HSE06, one-shot or self-consistent, against 9 from photoemission on oxides and GaN: 7% off on average (our mark is 10%), and 3 are too large in size; the changes between them are 71% off (mark 50%), and 24 of 27 go the right way. This missed our marks. A search with twice the effort, from another seed, found a lower form, by over 0.02 J/m², in 0 of 40 bare films that keep their phase. The largest gain was 0.00 J/m², or 0% of their mean surface energy. The records give the forms so found, but a film with no such start may have missed as much. One-shot gaps are wider than self-consistent ones by 10% in TiO2, 32% in CeO2, and within 5% of them in our other compounds that had both."], "members": [{"member": "AlN", "note": "It has left its phase, as it was cut.", "r²SCAN+rVV10": 4.48, "one-shot HSE06": 5.12, "HSE06": 5.1}, {"member": "GaN", "note": "It has left its phase, as it was cut.", "r²SCAN+rVV10": 2.96, "one-shot HSE06": 3.85, "HSE06": 3.85}, {"member": "ZnO", "note": "It has left its phase, as it was cut.", "r²SCAN+rVV10": 1.84, "one-shot HSE06": 3.3, "HSE06": 3.18}], "agreement": {"margin": 0.05, "all methods": {"on_each_member's_sign": {"agree": 3, "disagree": 0}, "on_each_pair's_order": {"agree": 3, "disagree": 0}}, "one-shot HSE06 against r²SCAN+rVV10": {"on_each_member's_sign": {"agree": 3, "disagree": 0}, "on_each_pair's_order": {"agree": 3, "disagree": 0}, "mean_difference": 0.997, "mean_absolute_difference_as_percent_of_the_mean_size": 32.2, "mean_absolute_difference_in_changes_between_members_as_percent_of_their_mean_size": 31.1}, "HSE06 against r²SCAN+rVV10": {"on_each_member's_sign": {"agree": 3, "disagree": 0}, "on_each_pair's_order": {"agree": 3, "disagree": 0}, "mean_difference": 0.95, "mean_absolute_difference_as_percent_of_the_mean_size": 30.7, "mean_absolute_difference_in_changes_between_members_as_percent_of_their_mean_size": 27.3}}}, {"quantity": "the vacuum's level beside the polarisation's negative face, over that beside its positive one, in eV", "methods_and_checks": ["Single points, in VASP unless another code is named, on r²SCAN+rVV10 structures that the learned potential PET-MAD searched, at 0 K with static nuclei. One-shot HSE06 is HSE06's energy and levels on r²SCAN+rVV10's orbitals, without self-consistency. It hasn't been checked against measurements. A search with twice the effort, from another seed, found a lower form, by over 0.02 J/m², in 0 of 40 bare films that keep their phase. The largest gain was 0.00 J/m², or 0% of their mean surface energy. The records give the forms so found, but a film with no such start may have missed as much."], "members": [{"member": "AlN", "note": "It has left its phase, as it was cut.", "r²SCAN+rVV10": 0.0, "r²SCAN": 0.0, "PBEsol": 0.0, "LDA": 0.0}, {"member": "GaN", "note": "It has left its phase, as it was cut.", "r²SCAN+rVV10": 0.0, "r²SCAN": 0.0, "PBEsol": 0.0, "LDA": 0.0}, {"member": "ZnO", "note": "It has left its phase, as it was cut.", "r²SCAN+rVV10": 0.02, "r²SCAN": 0.02, "PBEsol": 0.02, "LDA": 0.02}], "agreement": {"margin": 0.05, "all methods": {"on_each_member's_sign": {"agree": 0, "disagree": 0, "too_close_to_tell": 3}, "on_each_pair's_order": {"agree": 0, "disagree": 0, "too_close_to_tell": 3}}, "r²SCAN against r²SCAN+rVV10": {"on_each_member's_sign": {"agree": 0, "disagree": 0, "too_close_to_tell": 3}, "on_each_pair's_order": {"agree": 0, "disagree": 0, "too_close_to_tell": 3}, "mean_difference": 0.0, "mean_absolute_difference_as_percent_of_the_mean_size": null, "mean_absolute_difference_in_changes_between_members_as_percent_of_their_mean_size": null}, "PBEsol against r²SCAN+rVV10": {"on_each_member's_sign": {"agree": 0, "disagree": 0, "too_close_to_tell": 3}, "on_each_pair's_order": {"agree": 0, "disagree": 0, "too_close_to_tell": 3}, "mean_difference": 0.0, "mean_absolute_difference_as_percent_of_the_mean_size": null, "mean_absolute_difference_in_changes_between_members_as_percent_of_their_mean_size": null}, "LDA against r²SCAN+rVV10": {"on_each_member's_sign": {"agree": 0, "disagree": 0, "too_close_to_tell": 3}, "on_each_pair's_order": {"agree": 0, "disagree": 0, "too_close_to_tell": 3}, "mean_difference": 0.0, "mean_absolute_difference_as_percent_of_the_mean_size": null, "mean_absolute_difference_in_changes_between_members_as_percent_of_their_mean_size": null}}}]}